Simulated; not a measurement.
{"formula": "MgSb4Se7", "space_group": "P-3m1", "property": "band gap", "method": {"name": "HSE06, without phonons or spin–orbit coupling, but for the values that name the coupling", "program": "dft"}, "notes": ["The change that spin–orbit coupling makes to the gap is from HSE06 made self-consistent with it.", "In our tests on 16 gaps under 4 eV, HSE06 with the coupling was 0.2 eV narrower than measured on average, and it can be 1 eV narrower in an ionic crystal.", "The remaining notes are on the crystal's structure and ground state.", "The ground state's two gaps alone don't show whether spin–orbit coupling has inverted the bands."], "structure": {"cell": {"a": 4.014, "c": 22.514}, "sites": [["Mg", "1a", 0, 0, 0], ["Sb", "2d", "1/3", "2/3", 0.1525], ["Sb", "2d", "1/3", "2/3", 0.4164], ["Se", "1b", 0, 0, 0.5], ["Se", "2c", 0, 0, 0.2203], ["Se", "2d", "1/3", "2/3", 0.6525], ["Se", "2d", "1/3", "2/3", 0.9341]], "relaxed_in": "r²SCAN+rVV10", "starting_structure": "a calculated one from the Alexandria database"}, "values": {"band_gap_eV": 0.51, "gap_type": "direct", "valence_top_at": "Γ", "conduction_bottom_at": "Γ", "least_direct_gap_eV": 0.51, "band_gap_with_spin_orbit_eV": 0.37, "least_direct_gap_with_spin_orbit_eV": 0.37}, "ground_state": {"method": "r²SCAN+rVV10", "program": "dft", "energy_above_hull_meV_per_atom": 24, "band_gap_eV": 0.35, "band_gap_with_spin_orbit_eV": 0.23, "magnetic_order": "none"}, "notes_on_the_results": {"on_the_method": {"known_error": "In our tests on 27 semiconductors to which it gave under 1 eV, HSE06 missed the measured gap by 0.2 eV on average."}}, "run_times": {"this_property": ["HSE06 single point with band energies, 2 runs (12 atoms): 47 s (36 k-points, bands at 1 k-point) and 2.3 min (98 k-points, bands at 2 k-points) on 16 vCPUs.", "HSE06+SOC single point (12 atoms, 36 k-points): 6.4 min on 16 vCPUs (Intel Xeon).", "HSE06+SOC single point with band energies, 2 runs (12 atoms, 36 k-points, bands at 3 k-points): 3.8 to 10 min each on 32 vCPUs.", "Together these used 10 vCPU-hours."]}}